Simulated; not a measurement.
{"formula": "PbNi(SeO4)2", "space_group": "R-3", "property": "refractive index and optical absorption", "method": {"name": "r²SCAN+U by independent particles, moved to HSE06's gap, without excitons, local fields, phonons or spin–orbit coupling", "program": "dft", "known_error": "We have no test on magnets, and in our tests on 54 other crystals with direct gaps over 1.2 eV, it missed the refractive index measured below the gap by 3% on average."}, "notes": ["In a magnet one shift for all transitions is crude, and those within an ion's own shell, which colour many such crystals, are missing. If p, d or f levels of Pb form a band edge, spin–orbit coupling mixes them, which can brighten a weak or forbidden transition, though not one that parity forbids.", "Spin–orbit coupling, which is left out, narrows the band gap by an estimated 0.30 eV, and may move the onsets by as much.", "The onsets share the error of HSE06's gap. In our tests on 44 magnetic insulators of 3d metals, HSE06 missed the measured gap, mostly an edge of absorption, by 0.7 eV on average, and was usually too wide.", "Coordinates of k are in the reciprocal axes of the conventional cell.", "The remaining notes are on the crystal's structure and ground state.", "In our tests on oxides of divalent Mn or Ni, the gap in r²SCAN with a U was mostly too narrow, by up to 1.8 eV.", "With spin–orbit coupling a gap in r²SCAN+U is usually too narrow, so it needn't be nearer the real one than the gap without.", "r²SCAN+U can choose the wrong magnetic order, or give one to a crystal that really has none."], "caution": "The crystal's structure or ground state is in some doubt; see the notes after the results.", "structure": {"cell": {"a": 4.939, "c": 21.815}, "sites": [["Pb", "3a", 0, 0, 0], ["Ni", "3b", 0, 0, 0.5], ["Se", "6c", 0, 0, 0.2437], ["O", "6c", 0, 0, 0.3196], ["O", "18f", 0.0095, 0.3482, 0.8897]], "relaxed_in": "r²SCAN+U (U = 2.4 eV on Ni)", "starting_structure": "a calculated one from the Alexandria database"}, "values": {"refractive_index_at_long_wavelengths": 1.96, "electronic_permittivity": 3.83, "refractive_index_at_589_nm": 2.0, "refractive_index_at_589_nm_by_polarisation": {"across c": 2.02, "along c": 1.95}, "birefringence_at_long_wavelengths": 0.062, "birefringence_at_589_nm": 0.067, "abbe_number": 36, "onset_of_direct_absorption_at_1_per_μm_eV": 5.45, "onset_above_band_gap_eV": 0.51, "onset_of_direct_absorption_at_10_per_μm_eV": 5.73, "direct_absorption_at_589_nm_per_μm": 0, "efficiency_of_an_ideal_solar_cell_0.5_μm_thick_by_direct_absorption_percent": 0.0}, "ground_state": {"method": "r²SCAN+U", "program": "dft", "energy_above_hull_meV_per_atom": 37, "magnetic_order": "ferromagnetic", "kind_of_order_is_decided_in_this_method": false}, "notes_on_the_results": {"notes": ["Every transition is moved up by 1.09 eV, which makes the least direct gap 5.11 eV, as in HSE06. The band gap in HSE06 is 4.94 eV, and without phonons nothing is absorbed between the two.", "The transition across r²SCAN+U's least direct gap, at the zone-boundary point k = (0, 0, 1.5), is forbidden or nearly so: its Kane energy 2|p|²/m is under 0.01 eV. The first transition at that point whose mean Kane energy is 1 eV or more lies 0.48 eV higher.", "Direct absorption that is under 1 per μm, but can still matter in a thick piece, begins at the least direct gap of 5.11 eV.", "The polarisations' onsets lie close together: their spread, from where one reaches 1 per μm to where all do, is 0.02 eV.", "Up to 12 eV, the mean ε₂, smoothed by 0.1 eV, has peaks of 5.4 at 7.7 eV and 3.8 at 10.1 eV.", "The remaining notes are on the crystal's structure and ground state.", "The magnetic order is undecided, since the lowest states are too close to rank with confidence."]}, "run_times": {"this_property": ["HSE06 single point (12 atoms, 32 k-points, spin-polarised): 21 s on 16 vCPUs (Intel Xeon).", "r²SCAN+U single point with independent-particle optics (12 atoms, 256 k-points, 97 bands, k·p interpolation between the k-points, spin-polarised): 17 s on 16 vCPUs (AMD EPYC).", "r²SCAN+U single point with independent-particle optics (12 atoms, 256 k-points, 1 k-point for the optics, 26 empty bands, spin-polarised): 26 s on 16 vCPUs (Intel Xeon).", "Together these used 17 vCPU-minutes."]}}